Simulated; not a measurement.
{"formula": "Y10PtIn3", "space_group": "P6_3/mmc", "property": "relaxed structure and formation energy", "method": {"name": "r²SCAN", "program": "dft", "known_error": "On alloys and other crystals with few anions or none in our tests, it missed measured formation enthalpies by 0.05 eV per atom and volumes by 1.5% on average. Its competing phases and elements may have used any of our builds. Put on one zero, their energies agreed within 0.13 meV per atom in nine of ten, but about one magnetic run in fifty ended in another state."}, "notes": ["A learned potential took the relaxation's first steps, and DFT finished it. No distortion of lower symmetry was looked for, except any that an order of spins or orbitals brings, so the crystal may be unstable against one.", "The values with spin–orbit coupling rest on a further run, with no atom moved and the spins started along c. All the others leave it out.", "The hull is built from a list of measured and predicted phases of these elements, in the same method. Most of those were relaxed by a learned potential and then loosely by DFT, which in a few left the potential's cell as it was.", "In our tests the cohesive energies of 22 transition metals missed by 0.4 eV per atom on average, and a compound carries its elements' errors in proportion.", "The states at the Fermi level are averaged over about 0.1 eV.", "A label such as Y1 counts that element's sites, in the structure's order.", "The formation energy is relative to hcp Y (ferromagnetic in r²SCAN, unlike the real metal; the moments lower that metal by about 40 meV per Y atom), fcc Pt and tetragonal In.", "Our list of phases has no other structure of this formula, so none was compared."], "caution": "Some of these results are doubtful; see the notes after them.", "structure": {"cell": {"a": 9.924, "c": 9.622}, "sites": [["Y", "2a", 0, 0, 0], ["Y", "6h", 0.5427, 0.0854, 0.25], ["Y", "12k", 0.2079, 0.4158, 0.0613], ["Pt", "2c", "1/3", "2/3", 0.25], ["In", "6h", 0.8793, 0.7586, 0.25]], "relaxed_in": "r²SCAN", "before_relaxation": {"source": "a guess, made by putting other elements into another crystal's structure, and relaxing or resizing it with learned potentials", "space_group": "P6_3/mmc", "cell": {"a": 9.833, "c": 9.689}, "sites": [["Y", "2a", 0, 0, 0], ["Y", "6h", 0.5424, 0.0848, 0.25], ["Y", "12k", 0.209, 0.418, 0.0578], ["Pt", "2c", "1/3", "2/3", 0.25], ["In", "6h", 0.8808, 0.7616, 0.25]]}}, "values": {"formation_energy_eV_per_atom": -0.542, "energy_above_hull_meV_per_atom": 8, "cohesive_energy_eV_per_atom": 4.41, "band_gap_eV": 0.0, "states_at_fermi_level_per_eV_per_atom": 0.64, "unenhanced_sommerfeld_coefficient_mJ_per_K2_per_mol_of_atoms": 1.5, "density_g_per_cm3": 5.78, "volume_Å3_per_atom": 29.31, "magnetic_order": "ferromagnetic", "kind_of_order_is_decided_in_this_method": false, "net_moment_μB_per_formula_unit": 2.3, "formation_energy_with_spin_orbit_eV_per_atom": -0.545, "band_gap_with_spin_orbit_eV": 0.0, "states_at_fermi_level_with_spin_orbit_per_eV_per_atom": 0.65, "dimensions_of_bonding": 3, "is_polar": false, "nearest_neighbours_Å": {"Y–Pt": 2.82, "Y–In": 3.18}, "neighbours": {"Y1": "6 In at 3.18 Å and 6 Y at 3.62 Å [icosahedron]", "Y2": "2 In at 3.18 Å (169° apart), 1 Pt at 3.60 Å and 10 Y (4 at 3.63, 4 at 3.68 and 2 at 3.69 Å)", "Y3": "1 Pt at 2.82 Å, 3 In (1 at 3.35 and 2 at 3.60 Å) and 10 Y at 3.62 to 3.76 Å", "Pt": "9 Y (6 at 2.82 and 3 at 3.60 Å)", "In": "10 Y (4 at 3.18, 2 at 3.35 and 4 at 3.60 Å) and 2 In at 3.59 Å [icosahedron]"}, "lowest_mixture_of_other_formulas": [{"formula": "Y8PtIn3", "space_group": "P6_3mc", "share_of_atoms": 0.857, "formation_energy_eV_per_atom": -0.642, "structure_is_by_analogy": true}, {"formula": "Y", "share_of_atoms": 0.143}], "energy_above_that_mixture_meV_per_atom": 8}, "notes_on_the_results": {"notes": ["The relaxed crystal is itself among the listed phases, one built by analogy with a form of Y₁₀PdCd₃.", "The magnetic order is undecided, since the lowest states are too close to rank with confidence. DFT often gives a metal weak moments that the real one lacks, so this one's may not be real."]}, "run_times": {"relaxation_and_ground_state": ["The learned potential PET-MAD, first guess at the structure, which DFT may not use (28 atoms): 11 s on 4 vCPUs (AMD EPYC).", "r²SCAN single point, 2 runs (28 atoms): 46 s (4×4×4 k-mesh, light settings) and 2.3 min (3×3×3 k-mesh, spin-polarised) on 4 vCPUs (Intel Xeon).", "r²SCAN single point, 11 runs (spin-polarised): from 34 s (28 atoms, 4×4×4 k-mesh, light settings) to 12 min (112 atoms, 60 k-points) on 16 vCPUs (Intel Xeon), summing to 49 min.", "r²SCAN relaxation, 2 runs (spin-polarised, 5 steps): 87 s (28 atoms, 4×4×4 k-mesh) and 3.2 min (56 atoms, 36 k-points) on 16 vCPUs (Intel Xeon).", "r²SCAN single point with band energies, 4 runs (28 atoms, 240 k-points, spin-polarised): from 96 s (bands at 12 k-points) to 3.2 min (bands at 56 k-points) on 16 vCPUs (Intel Xeon), summing to 9.6 min.", "r²SCAN single point with density of states (28 atoms, 3×3×3 k-mesh, 6×6×6 k-mesh for the density of states, spin-polarised): 84 s on 16 vCPUs (Intel Xeon).", "r²SCAN+SOC single point with density of states (28 atoms, 3×3×3 k-mesh, 6×6×6 k-mesh for the density of states): 3.8 min on 16 vCPUs (Intel Xeon).", "Together these used 19 vCPU-hours."]}}